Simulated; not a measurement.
{"formula": "CaPd4Si12", "space_group": "Im-3", "property": "optical response and colour of a metal", "method": {"name": "r²SCAN", "program": "dft", "known_error": "In our tests on 21 metals, its reflectance near 633 nm missed the measured one by 4 percentage points in the median, but by 19 to 28 in copper, TiN and AuAl₂, and in an earlier test by 38 in VN."}, "notes": ["The spectrum is that of independent particles, without local fields or spin–orbit coupling. The free electrons' damping isn't calculated, but taken as 0.1 eV. The transitions between bands are smeared by 0.1 eV, and their lifetimes, which would smooth peaks and dips, are left out.", "A reflectance is a flat surface's at normal incidence, and the colour is that of its mirror reflection in daylight. They and ε are means over polarisations. The film is free-standing and has that mean ε, and the sunlight is AM1.5G. The sphere is far smaller than the wavelength, and a value for a range is a mean over photon energy. The dip is the lowest clear local minimum from 390 to 750 nm, and its place is only rough.", "The lowest plasmon is taken as the first energy at which ε₁ rises through zero with an ε₂ under 2, or under 5 if that zero is sharp. The strongest peak of energy loss can lie far higher. Over 8 eV ε₁ often grazes zero, so the plasmon can be many eV wide, and another zero could have counted. Its energy hasn't been tested against measurement."], "values": {"unscreened_plasma_energy_of_free_electrons_eV": 4.02, "lowest_plasmon_eV": 17.33, "interband_onset_eV": null, "reflectance_percent": {"450 nm": 55, "550 nm": 57, "633 nm": 54, "650 nm": 53}, "permittivity_at_633_nm": {"ε1": -0.06, "ε2": 21}, "dip_in_reflectance": {"wavelength_nm": 500, "reflectance_percent": 51}, "interband_ε2": {"0.5 eV": 140, "0.75 eV": 68, "1 eV": 46, "1.25 eV": 34, "1.5 eV": 20, "2 eV": 21, "3 eV": 19, "5 eV": 7.0}, "plasmonic_quality_−ε1/ε2_at_633_nm": 0.0, "colour_CIELAB": {"L*": 79, "a*": 0, "b*": 1, "C*": 1}, "sunlight_absorbed_by_an_opaque_piece_percent": 35, "daylight_through_a_10_nm_film_percent": 22, "absorption_of_a_small_sphere_in_water_um2_per_um3": {"400 to 700 nm": 13, "700 to 1350 nm": 5.0}, "mean_interband_ε2_from_800_to_2500_nm": 54}, "structure": {"cell": {"a": 8.361}, "sites": [["Ca", "2a", 0, 0, 0], ["Pd", "8c", 0.25, 0.25, 0.25], ["Si", "24g", 0, 0.1481, 0.3581]], "relaxed_in": "r²SCAN", "starting_structure": "a guess, made by putting other elements into a known structure and scaling its cell"}, "ground_state": {"method": "r²SCAN", "program": "dft", "energy_above_hull_meV_per_atom": 220, "magnetic_order": "none"}, "notes_on_the_results": {"notes": ["The mean ε₁ first rises through zero at 1.84 eV, but with an ε₂ of 17 that is too damped to count as a plasmon. The lowest zero that is sharp, or has little loss, is the plasmon at 17.33 eV.", "Up to 8 eV, the mean ε₂ of the transitions between bands has a local peak of 21 at 2.1 eV. It is already over 1 at 0.3 eV, the lowest energy that is looked at, so no onset is given. A clear window, in which it stays under 1 just above the plasmon, is looked for only where the plasmon lies under 5 eV.", "Between 0.5 and 5 eV, a small sphere of it in water absorbs with its most prominent peak at 1.76 eV, where its cross-section for each volume is 12 μm² per μm³ and ε is −3.3 + 15i. By 5 eV that cross-section has risen further, to 75. The sphere's plasmon needs ε₁ near −3.5 and a small ε₂."]}, "run_times": {"this_property": ["r²SCAN single point with independent-particle optics (17 atoms, 6×6×6 k-mesh, 180 bands, k·p interpolation between the k-points): 53 s on 4 vCPUs (AMD EPYC)."]}}